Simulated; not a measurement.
{"title": "HF splitting its H–F bond, from starts over InF₄ and O, on fluorinated bixbyite In₂O₃(111), with 10.1 F per nm²", "sort": "a cation's further halogenation", "process": "chemical etching, by neutral molecules or atoms in a vacuum, with no ions, light or solvent", "equation": "*InF₄ + HF(g) → *InF₄–F + H (on 1 F)", "notation": "A star marks an atom that is bound to the rest of the solid, a dot a dangling bond, and (g) one molecule or atom in the gas. A cation is written with every halogen that touches it, shared ones included, and without its other anions, so that isn't its valence.", "surface": "fluorinated bixbyite In₂O₃(111), with 10.1 F per nm².", "molecules": ["HF, hydrogen fluoride"], "series": [{"series": "A molecule parts over two of the surface's atoms (the proton's relay: none; the surface: fluorinated bixbyite In₂O₃(111), with 10.1 F per nm²; the site: 1; the cation's halogens: F₄; the atoms to which its halves are drawn: In and O)", "what_changes": "the etchant", "here": "HF"}, {"series": "A molecule parts over two of the surface's atoms (the etchant: HF; the surface: fluorinated bixbyite In₂O₃(111), with 10.1 F per nm²; the site: 1; the cation's halogens: F₄; the atoms to which its halves are drawn: In and O)", "what_changes": "the proton's relay", "here": "none"}, {"series": "A molecule parts over two of the surface's atoms (the etchant: HF; the proton's relay: none; the cation's halogens: F₄; the atoms to which its halves are drawn: a cation and O)", "what_changes": "the surface and its site", "here": "fluorinated bixbyite In₂O₃(111), with 10.1 F per nm²; site 1, In and O"}], "method": {"slab": "The slab was cut from the bulk crystal, with 3 trilayers, of which the lowest is held. Some of the top layer's O were each exchanged for two F, at places that were sought with the learned potential PET-MAD and ranked in r²SCAN+rVV10. That layer is a disordered oxyfluoride, with one F in nine below the plane of its In. Its back is bare and relaxed. For this record DFT relaxed all but the 40 held atoms of the slab's 129 (In₄₈O₆₃F₁₈), in a periodic cell of 14.32 by 14.32 Å at 120° (1.78 nm²) that is 22.5 Å high. The cell's sides and the held atoms' places were set beforehand, with our DFT code, another plane-wave PAW code.", "dft": "Plane-wave PAW DFT in VASP 6.6.1, with a cutoff of 500 eV, the Γ point alone, Gaussian smearing of 0.01 eV and a dipole correction. Each gas is one molecule in a box, at the same cutoff. The PAW datasets are VASP's F_GW_new, H_GW, In_d and O_GW_new, whose projectors are applied in real space on slabs. Structures were converged on r²SCAN+rVV10's own forces, to 0.03 eV/Å unless a doubt says otherwise, by our optimiser, in which a learned potential only chooses the next point. Each energy is then a single point from a fresh start, with its total moment held at a whole number. Where a closed shell on a slab had orbitals that polarise easily, or a narrow gap, a start with opposed moments was tried too, and a triplet if that won, if the gap was narrow or, in r²SCAN+rVV10, if one atom had filled and empty levels close together. A molecule with a small gap was tried at other total moments. Other methods began from r²SCAN+rVV10's moments, and on a slab kept an open shell's total. The lowest state is given, and that search can miss a lower one. The values in HSE06-D3(BJ), rev-vdW-DF2 and RPBE are such single points on r²SCAN+rVV10's structures, and not those methods' own minima or saddles. RPBE has no dispersion term, so can put a state that dispersion binds, as it does a large adsorbed molecule, far too high. Short launches in RPBE start each run, seed its spins, and print the charges of r²SCAN+rVV10's orbitals, which they then hold still. Their energies and forces, of which VASP can warn, aren't used. HSE06's exact exchange is on VASP's coarser grid (PRECFOCK = Fast), which by an estimate puts about 1% of such cases off by 0.02 to 0.05 eV, or over 10% of a small value.", "search": "Paths were searched with the potential PET-MAD (PET-MAD-S 1.6, learned from r²SCAN without spin), with D3(BJ) added. From 2 choices of reacting atoms it relaxed 112 poses with the bonds half made, tried to climb from 9 of them to saddles, and drove the bonds from 26 other starts, and found 19 paths, repeats included. 2 of the lowest paths were then tried in DFT. The record gives one that runs downhill from the gas if there is one, and otherwise the lowest, preferring those without side reactions. Each saddle has a negative curvature in DFT, and was followed down on both sides. A lower path, or another reaction altogether, may exist. Any barrier between the gas and the path's start wasn't searched for in DFT. Beside those counts, a second search from 26 new starts, with another learned potential, offered DFT one further path. The path that is given came from it.", "zero_point_terms": "They are harmonic, from the vibrations of 12 atoms at and around the reacting bonds, with all the others held. DFT's are from central differences of 0.03 Å, which soften the turning of an X–H, so that a free H₂'s or HF's reads up to about 200i cm⁻¹. "}, "known_errors": ["This sort of step hasn't been checked against measurements. Where 17 saddles from the same search were set against experiments, mostly for small molecules on silicon and metals, r²SCAN+rVV10's energy from the gas was off by 0.38 eV on average (70% of their mean size), and too low in 16. These checks, and any counts of repeated searches, are from calculations in our DFT code, another code. The quickest 26 of 28 steps that were searched afresh in both codes had the same sort of outcome, though in one a search found only a part of the path. Their r²SCAN+rVV10 barriers and other energies differed by a mean 0.018 eV (under 2%), and by at most 0.05 eV but for two reaction energies (0.13 and 0.28 eV), whose searches probably found different products. The other 2 weren't compared.", "In a random 44 steps with a whole barrier, a harder search from another seed moved that by a mean 0.04 eV (3%), and lowered no highest saddle by over 0.05 eV, but in two it found only a barrier 0.3 or 0.5 eV (5 or 48%) higher. Of eight with a partial or stray path, it lowered one by 1.05 eV (75% of those barriers' mean). Of 11 with no barrier, it gave a saddle in one. ", "Energies are electronic ones, extrapolated to no smearing, with no zero-point, thermal or entropy terms and no spin–orbit coupling. They hold for this slab and coverage, and the slab's size wasn't varied for this case."], "doubts": ["Some of these results are doubtful; see the notes after them."], "reacting_bonds": {"mechanism_searched": "The molecule's F goes to In. Its H is drawn towards O, but may end elsewhere.", "site_and_mechanism": "over two bonded atoms", "bonds_to_form": ["In105–F130"], "bonds_to_break": ["F130–H131"], "pairs_that_the_search_drew_together": ["O89–H131"], "bonds_free_to_break_or_stay": ["In105–O89"]}, "outcome": "Two saddles were found on the path. The reacting atom loses a halogen on the way, so the path doesn't end in the named product. The lowest product found is *InF₄–F + H (on 1 O).", "values": [{"quantity": "barrier, on a path to another product"}, {"quantity": "saddle's energy from the gas, on a path to another product"}, {"quantity": "reverse barrier, with further reactions"}, {"quantity": "adsorption energy"}, {"quantity": "reaction energy, with further reactions", "definition": "The energy of the path's end less that of the reactants apart. It's negative where the step releases energy. The product is the minimum in which this path ends, and may not be the lowest. It isn't that of the equation as written, since other bonds have changed too (in the path's end, In105–F116 parted).", "eV": {"r²SCAN+rVV10": -0.81, "rev-vdW-DF2": -0.63, "RPBE": -0.21}, "zero_point_term_to_add_eV": {"r²SCAN+rVV10": 0.07}}, {"quantity": "reaction energy to the lowest product found", "definition": "The energy of the same bond's splitting, to the lowest product found, which another step's search on this surface had reached in another program, and DFT relaxed again here. No path to that product was calculated. This case's series take this value. Its route or site: over two bonded atoms. In it O89 is bonded to H131, In107, In105 and In93; In105 is bonded to F116, O86, F122, F119, O89, F127 and F130; F130 is bonded to In63, In107 and In105; H131 is bonded to O89. The lowest product also has O89–In93 and In102–F118 formed, and In63–O89, O89–In102 and In107–F116 parted, which its energy includes. In the lowest product F130 lies 2.0 Å under In105, where it may not get directly from the gas.", "eV": {"r²SCAN+rVV10": -0.96, "HSE06-D3(BJ)": -0.7, "rev-vdW-DF2": -0.72, "RPBE": -0.21}, "agreement": "The slab's 3 methods with dispersion agree on the sign, and span 0.26 eV, or 27% of r²SCAN+rVV10's value. RPBE, without dispersion, has the same sign as r²SCAN+rVV10."}], "states": {"about": "All of these are r²SCAN+rVV10's, unless a key names another method. An atom's number is its place in the cell, and a bonded neighbour is any atom within about 1.3 times the sum of the covalent radii, which at a saddle can be a mere contact. Energies count from the surface before the step, with any arriving gas far away. An imaginary wavenumber is from DFT's curvature along a direction that the optimiser's model gave, so its size is roughly a lower limit. Stiff vibrations are the harmonic ones above 1300 cm⁻¹, of the atoms around the reacting bonds alone. A slab's gap and edges are those of the whole thin slab at its k-points, surface states and underside included, so they aren't the material's own. Where a molecule has no bound empty level, its LUMO is a state of its box. The dipole is the whole cell's, and is positive where its positive end is on top. Bader's charges are from VASP's smooth valence density, in basins that critic2 found, and in tests lay up to 0.23 e from those of our DFT code (about 6% of Si's, and 10% of H's). ", "in_order": [{"state": "the surface before the step", "is": "a minimum", "lengths_Å": {"In105–O89": 2.14}, "bonded_neighbours_Å": {"O89": "In107 2.12, In105 2.14, In63 2.14, In102 2.39", "In105": "F116 2.08, F122 2.17, F119 2.17, F127 2.33, O86 2.11, O89 2.14"}, "bader_charges_e": {"O89": -1.27, "In105": 2.09}, "gap_eV": {"r²SCAN+rVV10": 1.51, "HSE06-D3(BJ)": 2.5}, "band_edges_from_the_vacuum_eV": {"r²SCAN+rVV10": {"highest_filled": -7.67, "lowest_empty": -6.16}, "HSE06-D3(BJ)": {"highest_filled": -8.46, "lowest_empty": -5.96}}, "dipole_e_Å": -1.12}, {"state": "the arriving gas", "is": "a molecule of HF", "lengths_Å": {"F130–H131": 0.92}, "stiff_vibrations_per_cm": [4055], "bonded_neighbours_Å": {"F130": "H131 0.92", "H131": "F130 0.92"}, "bader_charges_e": {"F130": -0.77, "H131": 0.77}, "homo_lumo_gap_eV": {"r²SCAN+rVV10": 9.72, "HSE06-D3(BJ)": 10.73}}, {"state": "the adsorbed complex", "is": "a minimum off the path, the lowest that was found with the gas whole, which may lie at another site", "lengths_Å": {"F130–H131": 1.1, "F130–In105": 2.15, "H131–F119": 1.18}, "stiff_vibrations_per_cm": [1312, 1652], "bonded_neighbours_Å": {"In105": "F116 2.07, F130 2.15, F122 2.19, F127 2.34, O86 2.10, O89 2.13", "F119": "H131 1.18, In94 2.08", "F130": "H131 1.10, In105 2.15", "H131": "F130 1.10, F119 1.18"}, "bader_charges_e": {"In105": 2.08, "F119": -0.74, "F130": -0.75, "H131": 0.75, "sum over the atoms from the gas": 0.0}, "gap_eV": {"r²SCAN+rVV10": 1.52, "HSE06-D3(BJ)": 2.5}, "dipole_e_Å": -1.26, "other_bonds_since_the_reactants": "F119–H131 formed, and In105–F119 parted"}, {"state": "the path's start", "is": "a minimum", "energy_eV": -0.63, "lengths_Å": {"In105–F130": 4.89, "F130–H131": 1.02, "O89–H131": 6.04, "In105–O89": 2.13}, "other_bonds_since_the_reactants": "In93–F130 formed, and In93–F113 parted"}, {"state": "saddle 1", "is": "a saddle", "energy_eV": -0.35, "lengths_Å": {"In105–F130": 4.47, "F130–H131": 0.94, "O89–H131": 4.99, "In105–O89": 2.14}, "angles_deg": {"H131–F130–In105": 100, "O89–In105–F130": 94}, "stiff_vibrations_per_cm": [3801], "bonded_neighbours_Å": {"O89": "In107 2.12, In105 2.14, In63 2.14, In102 2.38", "In105": "F116 2.07, F122 2.17, F119 2.17, F127 2.34, O86 2.11, O89 2.14", "F130": "H131 0.94, In93 2.39", "H131": "F130 0.94"}, "bader_charges_e": {"O89": -1.27, "In105": 2.08, "F130": -0.79, "H131": 0.81, "sum over the atoms from the gas": 0.02}, "gap_eV": {"r²SCAN+rVV10": 1.52, "HSE06-D3(BJ)": 2.5}, "dipole_e_Å": -1.06, "other_bonds_since_the_reactants": "In93–F130 formed"}, {"state": "intermediate 1", "is": "a minimum", "lengths_Å": {"In105–F130": 4.02, "F130–H131": 0.98, "O89–H131": 3.85, "In105–O89": 2.11}, "other_bonds_since_the_reactants": "In93–F130 formed"}, {"state": "saddle 2", "is": "a saddle", "energy_eV": -0.26, "lengths_Å": {"In105–F130": 3.15, "F130–H131": 1.09, "O89–H131": 3.17, "In105–O89": 2.02}, "angles_deg": {"H131–F130–In105": 72, "O89–In105–F130": 81}, "stiff_vibrations_per_cm": [1660], "bonded_neighbours_Å": {"O89": "In105 2.02, In107 2.11, In63 2.18", "In105": "O89 2.02, O86 2.10, F119 2.14, F122 2.16, F127 2.23", "F130": "H131 1.09, In93 2.24", "H131": "F130 1.09, F116 1.18"}, "bader_charges_e": {"O89": -1.25, "In105": 2.05, "F130": -0.78, "H131": 0.75, "sum over the atoms from the gas": -0.03}, "gap_eV": {"r²SCAN+rVV10": 1.52, "HSE06-D3(BJ)": 2.5}, "dipole_e_Å": -1.18, "other_bonds_since_the_reactants": "In93–F130 and F116–H131 formed, and O89–In102 and In105–F116 parted"}, {"state": "the path's end", "is": "a minimum", "energy_eV": -0.81, "lengths_Å": {"In105–F130": 2.07, "F130–H131": 1.33, "O89–H131": 3.17, "In105–O89": 2.12}, "stiff_vibrations_per_cm": [2366], "bonded_neighbours_Å": {"O89": "In107 2.09, In105 2.12, In63 2.19, In102 2.55", "In105": "F130 2.07, F119 2.15, F122 2.20, F127 2.42, O86 2.10, O89 2.12", "F130": "In105 2.07", "H131": "F116 1.02"}, "bader_charges_e": {"O89": -1.26, "In105": 2.08, "F130": -0.75, "H131": 0.77, "sum over the atoms from the gas": 0.02}, "gap_eV": {"r²SCAN+rVV10": 1.49, "HSE06-D3(BJ)": 2.48}, "dipole_e_Å": -0.97, "other_bonds_since_the_reactants": "In108–F118 and F116–H131 formed, and In105–F116 parted"}]}, "structures": {"about": "Positions in Å of the reacting groups and the atoms that hold them, with the vacuum along +z. The minima and saddles are r²SCAN+rVV10's. The slab is periodic in its plane, so two bonded atoms may be printed a cell apart.", "the path's start": "In63 3.78 4.29 10.14; O86 0.16 4.04 12.14; O89 3.29 4.11 12.22; In93 3.45 -0.01 12.82; In102 3.77 6.34 12.97; In105 1.68 3.68 13.55; In107 4.96 3.02 12.96; F116 3.14 2.27 14.15; F119 0.29 5.07 14.49; F122 2.84 5.22 14.53; F127 0.08 2.05 13.96; F130 3.82 -0.48 14.96; H131 4.62 -1.12 14.92", "saddle 1": "In63 3.77 4.29 10.14; O86 0.16 4.07 12.16; O89 3.27 4.17 12.22; In93 3.51 -0.13 12.78; In102 3.77 6.39 12.94; In105 1.68 3.77 13.59; In107 4.92 3.08 12.98; F116 3.19 2.56 14.33; F119 0.26 5.12 14.51; F122 2.80 5.37 14.52; F127 0.10 2.07 13.97; F130 3.62 0.06 15.16; H131 4.51 0.34 15.16", "saddle 2": "In63 3.75 4.24 10.21; O86 0.10 4.10 12.14; O89 3.16 3.54 12.19; In93 3.51 -0.15 12.81; In102 3.79 6.57 13.00; In105 1.64 3.74 13.52; In107 5.04 3.01 12.99; F116 4.15 2.92 14.92; F119 0.31 5.11 14.51; F122 2.89 5.28 14.39; F127 0.17 2.13 13.96; F130 2.91 1.06 14.60; H131 3.57 1.89 14.87", "the path's end": "In63 3.78 4.27 10.20; O86 0.17 4.04 12.17; O89 3.33 4.01 12.33; In93 3.49 -0.18 12.72; In102 3.80 6.43 13.00; In105 1.67 3.74 13.61; In107 5.09 3.10 13.01; F116 4.82 3.05 15.19; F119 0.29 5.12 14.52; F122 2.88 5.31 14.53; F127 0.00 2.02 13.96; F130 2.66 2.33 14.75; H131 3.86 2.72 15.18"}, "notes_on_the_results": {"doubts": ["The ending has many forms. This is the lowest that a search found in this cell, and an adsorbate may bring about a lower one. The slab's highest filled level lies in its lower half, about 0.3 eV inside the upper half's gap.", "By the path's end, In108–F118 formed, and In105–F116 parted too. The search didn't ask for that, and the energies include it."]}, "run_times": ["search for the step's paths with the learned potential PET-MAD and D3(BJ) (131 atoms): 3,865 s on 16 vCPUs (AMD EPYC).", "starts for a second search with the learned potential PET-MAD and D3(BJ) (131 atoms): 558 s on 8 vCPUs (AMD EPYC).", "searches for saddles and their ends with a learned potential, and not DFT (131 atoms): 53 s on one shared H100.", "single points on a second search's paths with the learned potential PET-MAD and D3(BJ) (131 atoms): 76 s on 4 vCPUs (Intel Xeon).", "r²SCAN+rVV10 relaxation in VASP, with the learned potential PET-MAD choosing the steps, 6 runs (129 to 131 atoms): 408 to 2,135 s each on 32 vCPUs (AMD EPYC).", "r²SCAN+rVV10 single point in VASP, after a rough start in RPBE, 11 runs (129 to 131 atoms): 508 to 1,094 s each on 32 vCPUs (AMD EPYC, Intel Xeon).", "r²SCAN+rVV10 relaxation of a molecule in VASP, with the learned potential PET-MAD choosing the steps (2 atoms): 112 s on 8 vCPUs (AMD EPYC).", "r²SCAN+rVV10 single point of a molecule in VASP, after a rough start in RPBE (2 atoms): 94 s on 8 vCPUs (AMD EPYC).", "r²SCAN+rVV10 search for saddles and their ends in VASP, with the learned potential PET-MAD choosing the steps (131 atoms): 14,856 s on 32 vCPUs (AMD EPYC).", "rev-vdW-DF2 single point in VASP, after a rough start in RPBE, 6 runs (129 to 131 atoms): 596 to 851 s each on 16 vCPUs (AMD EPYC, Intel Xeon).", "RPBE single point in VASP, after a rough start in RPBE, 6 runs (129 to 131 atoms): 296 to 523 s each on 16 vCPUs (AMD EPYC, Intel Xeon).", "HSE06-D3(BJ) single point in VASP, after a rough start in RPBE, 6 runs (129 to 131 atoms): 1,690 to 4,477 s each on 32 vCPUs (AMD EPYC, Intel Xeon).", "rev-vdW-DF2 single point of a molecule in VASP, after a rough start in RPBE (2 atoms): 34 s on 8 vCPUs (AMD EPYC).", "RPBE single point of a molecule in VASP, after a rough start in RPBE (2 atoms): 20 s on 8 vCPUs (AMD EPYC).", "HSE06-D3(BJ) single point of a molecule in VASP, after a rough start in RPBE (2 atoms): 30 s on 8 vCPUs (AMD EPYC).", "r²SCAN+rVV10 force constants by finite differences in VASP, 5 runs (129 to 131 atoms): 11,098 to 17,392 s each on 32 vCPUs (AMD EPYC, Intel Xeon).", "r²SCAN+rVV10 force constants by finite differences in VASP (2 atoms): 263 s on 8 vCPUs (AMD EPYC)."]}